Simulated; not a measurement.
{"formula": "VRu3Ir", "space_group": "P2_1/m", "property": "plasma frequency and Fermi velocity", "method": {"name": "r²SCAN", "program": "The DFT code and BoltzTraP2 26.3.1", "known_error": "In our tests on 28 metals, its plasma frequencies missed the measured ones by 13% in the median and were mostly too high, most of all in the magnets Fe and FeSn, at 1.7 and 2.6 times the measured."}, "notes": ["BoltzTraP2 interpolated the bands from 8262 irreducible k-points. The sums over the Fermi surface are at 300 K, without spin–orbit coupling. The plasma frequency is Drude's, unscreened. All electrons are taken to have one mean free path λ, which isn't calculated. Correlations that make electrons heavier are left out.", "These are the figures of the magnetic order that is given, and can change much with that order.", "The remaining notes are on the crystal's structure and ground state.", "r²SCAN can give a metal moments that are too large, or that the real one lacks, and can choose the wrong order."], "caution": "The crystal's structure or ground state is in some doubt; see the notes after the results.", "values": {"plasma_frequency_eV": 4.02, "rms_fermi_velocity_1e5_m_per_s": 3.25, "resistivity_times_mean_free_path_1e-16_ohm_m2": 11.0, "lowest_plasma_frequency_eV": 3.43, "highest_plasma_frequency_eV": 4.76, "resistivity_times_mean_free_path_along_best_axis_1e-16_ohm_m2": 8.08, "resistivity_times_mean_free_path_along_worst_axis_1e-16_ohm_m2": 14.8, "spin_polarisation_of_current_percent": 12}, "structure": {"cell": {"a": 4.656, "b": 4.298, "c": 7.169, "beta": 108.4}, "sites": [["V", "2e", 0.0179, 0.25, 0.3896], ["Ru", "2e", 0.2326, 0.25, 0.7999], ["Ru", "2e", 0.6337, 0.25, 0.5965], ["Ru", "2e", 0.8341, 0.25, 0.9934], ["Ir", "2e", 0.4276, 0.25, 0.2028]], "relaxed_in": "r²SCAN", "starting_structure": "a calculated one from the Alexandria database"}, "ground_state": {"method": "r²SCAN", "program": "dft", "energy_above_hull_meV_per_atom": 84, "magnetic_order": "ferromagnetic", "kind_of_order_is_decided_in_this_method": false}, "notes_on_the_results": {"notes": ["The plasma frequency is 4.76 eV along b, 3.76 at 19° from the normal to the bc plane and 3.43 at 19° from c, with a root mean square of 4.02.", "The resistivity times λ is 8.08 × 10⁻¹⁶ Ω m² along b, 12.3 at 25° from [101] and 14.8 along [10−1], with a harmonic mean of 11.0.", "The mean plasma frequency is 3.00 eV for the majority spin and 2.67 eV for the minority spin, which add in squares. In these sums the two spins have 0.46 and 0.34 states per eV and atom, with root-mean-square velocities of 3.19 and 3.33 × 10⁵ m/s. With one relaxation time, the current's spin polarisation is 12%, in favour of the majority spin.", "The remaining notes are on the crystal's structure and ground state.", "The magnetic order is undecided, since the lowest states are too close to rank with confidence."]}, "run_times": {"this_property": ["r²SCAN single point with band energies, 29 runs (10 atoms, 720 k-points, spin-polarised): from 28 s (bands at 551 k-points) to 2.4 min (bands at 555 k-points) on 16 vCPUs, summing to 36 min.", "BoltzTraP2, band interpolation and Boltzmann transport, 4 runs (10 atoms, 16 bands): from 5 s (162 irreducible k-points) to 68 s (3,077 irreducible k-points) on 4 vCPUs (AMD EPYC), summing to 93 s.", "BoltzTraP2, band interpolation and Boltzmann transport (10 atoms, 16 bands, 8,262 irreducible k-points): 3.2 min on 32 vCPUs (AMD EPYC).", "Together these used 11 vCPU-hours."]}}